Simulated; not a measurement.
{"formula": "Cu9Ag", "space_group": "Cmmm", "property": "electric field gradients and quadrupole couplings", "method": {"name": "r²SCAN", "program": "dft", "known_error": "In our tests on 74 crystals, 83 quadrupole couplings of various elements lay typically 10% from the measured ones, and within 25% four times in five, though small ones can be far off."}, "caution": "Some of these results are doubtful; see the notes after them.", "values": {"sites": null}, "structure": {"cell": {"a": 3.663, "b": 18.127, "c": 3.625}, "sites": [["Cu", "2a", 0, 0, 0], ["Cu", "4i", 0, 0.2021, 0], ["Cu", "4i", 0, 0.3937, 0], ["Cu", "4j", 0, 0.1061, 0.5], ["Cu", "4j", 0, 0.298, 0.5], ["Ag", "2c", 0.5, 0, 0.5]], "relaxed_in": "r²SCAN", "starting_structure": "a calculated one from the Open Quantum Materials Database"}, "ground_state": {"method": "r²SCAN", "program": "dft", "energy_above_hull_meV_per_atom": 45, "magnetic_order": "none"}, "notes_on_the_results": {"notes": ["The gradients are for atoms at rest. Vzz is the tensor's principal value of largest size, in 10²¹ V/m², and η its asymmetry. C_Q is the size of eQVzz/h, for ⁶³Cu, which has spin 3/2 and Q = −220 mb (Stone, IAEA, INDC(NDS)-0833, 2021). A site's number counts its element's sites in the structure's order. None is given as a value, since a gradient at Cu didn't settle.", "At Cu1, Vzz = +0.79 along b and η = 0.02, so ⁶³Cu has C_Q = 4.18 MHz and its NQR line at 2.09 MHz. A coarser mesh of k-points changes it by 7%.", "The gradient at Cu2 didn't settle, since its Vzz of about +0.11 changes by 0.21 on a coarser mesh of k-points.", "The gradient at Cu3 didn't settle, since its Vzz of about +0.22 changes by 0.10 on a coarser mesh of k-points.", "The gradient at Cu4 didn't settle, since its Vzz of about +0.26 changes by 0.09 on a coarser mesh of k-points.", "The gradient at Cu5 didn't settle, since its Vzz of about +0.04 changes by 0.21 on a coarser mesh of k-points.", "By Löwdin's projections, Cu1's d orbitals hold 9.82 electrons, and dxy + dx²−y² − (dxz + dyz)/2 − dz² is 0.00, with z along the axis of Vzz. These counts move charge from anions to cations, so they compare only between sites with like neighbours, and to about 0.03 electron. A positive imbalance makes Vzz more positive, but uneven p orbitals, which aren't counted, often outweigh it.", "Vzz at other sites: Ag −0.20 (with η = 0.90, so of unsure sign). Vzz at Ag is unsure, since it changes much with the k-points.", "At another element's site that isn't called unsure, a coarser mesh of k-points may change the gradient by up to a quarter, or by 0.04 × 10²¹ V/m² where it is small."]}, "run_times": {"this_property": ["r²SCAN single point with electric field gradients, 2 runs (10 atoms): 50 s (1,620 k-points) and 78 s (3,648 k-points) on 16 vCPUs (Intel Xeon).", "r²SCAN single point (10 atoms, 720 k-points): 6.3 min on 4 vCPUs (Intel Xeon).", "Together these used 60 vCPU-minutes."]}}